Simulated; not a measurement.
{"formula": "YIrCuSi2", "space_group": "I-4m2", "property": "orbital make-up of the electronic states", "method": {"name": "r²SCAN, with Löwdin's projections of the states", "program": "our DFT code", "known_error": "In our tests on 61 crystals, our DFT code and VASP agreed within 0.05 eV on a centre and 1 point on a share nine times in ten, but another choice of orbitals often changes a share by 10 to 60% of itself, and typically moves a centre by 0.1 eV, or by 0.3 for an early metal's d and 0.7 for a metal's p."}, "notes": ["Our DFT code projects the states on free atoms' orbitals, made orthogonal by Löwdin's method, and our own script averages over energy, so counts and shares are approximate.", "A shell's centre is the mean energy of the middle 80% of its filled states, over all its element's atoms, and its marks are the means around their 10% and 90% points. Its count includes its share of the bonds, so a formally empty shell has one too.", "Energies are from the Fermi level, and states are counted down to −12 eV, or −17 for Y 4d and Si 3p. A shell may have gaps between its marks, so its centre is a mean and needn't be a level. Weight in a distant band can pull a mark far out, and the centre too.", "Densities of states are of both spins, and are converged to about 5%, except beside narrow peaks and in dips. Those at the Fermi level are averaged over about 0.1 eV, so beside a steep edge they take in its tail.", "The rest of the states lies in shells that aren't named, such as most elements' outer s, or in no orbital, as between the atoms. Most metals' empty p shells aren't projected on, so their neighbours' counts and shares take in part of that weight.", "The d shell of Y is wide enough to take in part of the neighbours' states, so its weight in the filled states and at the Fermi level can be too high.", "These states are calculated without spin–orbit coupling, which would split Ir 5d."], "values": {"filled_shells": {"Y 4d": {"electrons_per_atom": 2.2, "centre_eV": -2.94, "lower_mark_eV": -8.3, "upper_mark_eV": -0.4}, "Ir 5d": {"electrons_per_atom": 8.2, "centre_eV": -3.46, "lower_mark_eV": -5.9, "upper_mark_eV": -1.1}, "Cu 3d": {"electrons_per_atom": 9.7, "centre_eV": -3.86, "lower_mark_eV": -5.1, "upper_mark_eV": -2.6}, "Si 3p": {"electrons_per_atom": 3.0, "centre_eV": -4.1, "lower_mark_eV": -7.1, "upper_mark_eV": -1.0}}, "states_at_the_fermi_level_per_eV_per_atom": 0.53, "mean_states_per_eV_per_atom_in_ranges_from_the_fermi_level": {"−1.5 to 0 eV": 0.49, "−0.3 to 0 eV": 0.44, "0 to 0.3 eV": 0.52, "0 to 1.5 eV": 0.32}, "shares_at_the_fermi_level_percent": {"Ir 5d": 28, "Y 4d": 27, "Si 3p": 26, "Cu 3d": 7, "the rest": 12}, "states_at_the_fermi_level_per_eV_per_atom_of_its_element": {"Y 4d": 0.71, "Ir 5d": 0.76, "Cu 3d": 0.19, "Si 3p": 0.34}}, "structure": {"cell": {"a": 4.028, "c": 9.916}, "sites": [["Y", "2a", 0, 0, 0], ["Ir", "2c", 0, 0.5, 0.25], ["Cu", "2d", 0, 0.5, 0.75], ["Si", "4e", 0, 0, 0.3799]], "relaxed_in": "r²SCAN", "starting_structure": "a calculated one from the Alexandria database"}, "ground_state": {"method": "r²SCAN", "program": "our DFT code", "energy_above_hull_meV_per_atom": 74, "magnetic_order": "none"}, "notes_on_the_results": {"notes": ["Within 1.5 eV of the Fermi level the density of states, per eV and atom and averaged over about 0.1 eV, is highest (0.63) at −0.85 eV. It stays above half of that from −1.93 to +0.72 eV, which reaches beyond those 1.5 eV. Within 1.5 eV of the Fermi level it is lowest (0.18) at +1.35 eV."]}, "run_times": {"this_property": ["Our DFT code, r²SCAN single point with density of states (5 atoms, 10×10×10 k-mesh, 18×18×18 k-mesh for the density of states): 59 s on 4 vCPUs (AMD EPYC)."]}}